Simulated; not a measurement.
{"formula": "Sr3InCrO6", "space_group": "R-3c", "property": "magnetic ordering temperature, exchange couplings and magnons", "method": {"name": "r²SCAN+U (U = 1 eV on Cr) fit to collinear orders' energies, with a classical Monte Carlo", "program": "The DFT code and UppASD 6.0.2", "known_error": "On oxides and fluorides with a U it was mostly too low, and came within a quarter of the measured ordering temperature for 7 of 9 in our first test but only 1 of 11 in a second, where it gave 0.1 to 2 times the measured one, and it was far too high for a ferromagnetic iodide."}, "notes": ["The couplings are from the energies of collinear orders, with the relaxed crystal held. 11 runs were made, in cells of up to 44 atoms. The k-meshes have 16 to 32 points.", "The magnons are from linear spin-wave theory without anisotropy.", "The Curie–Weiss temperature is much rougher than an ordering temperature, and can have the wrong sign where couplings compete.", "A coupling's neighbours are the number of such pairs that an atom of its first site has, on average.", "With the same couplings, quantum spins S would have mean-field and Curie–Weiss temperatures (S + 1)/S times as large as these classical ones.", "With a U the couplings and magnons may still be too strong. Classical spins order too low, which can hide that in the temperature.", "The remaining notes are on the crystal's structure and ground state.", "In our tests on oxides, the gap in r²SCAN with a U missed measured ones by 0.5 eV on average, and was about as often too wide as too narrow.", "r²SCAN+U can choose the wrong magnetic order, or give one to a crystal that really has none."], "values": {"neel_temperature_K": 6.5, "mean_field_temperature_K": 19, "curie_weiss_temperature_K": -21, "model_keeps_the_order": true, "magnon_bandwidth_meV": 3.3, "fastest_magnon_speed_km_per_s": 2.7, "slowest_magnon_speed_km_per_s": 0.52, "mean_spins_with_what_they_induce_μB": {"Cr": 3.0}, "chief_couplings": [{"pair": "Cr–Cr", "distance_Å": 5.58, "neighbours": 2, "spins": "opposed", "J_meV": -2.23}, {"pair": "Cr–Cr", "distance_Å": 5.9, "neighbours": 6, "spins": "opposed", "J_meV": -0.12}, {"pair": "Cr–Cr", "distance_Å": 6.72, "neighbours": 6, "spins": "parallel", "J_meV": -0.06}]}, "structure": {"cell": {"a": 9.693, "c": 11.169}, "sites": [["Sr", "18e", 0.3661, 0, 0.25], ["In", "6a", 0, 0, 0.25], ["Cr", "6b", 0, 0, 0], ["O", "36f", 0.0207, 0.1729, 0.3886]], "relaxed_in": "r²SCAN+U (U = 1 eV on Cr)", "starting_structure": "a calculated one from the Materials Cloud three-dimensional crystals database, as copied in the data set Massive Atomic Diversity"}, "ground_state": {"method": "r²SCAN+U", "program": "dft", "energy_above_hull_meV_per_atom": 0, "magnetic_order": "antiferromagnetic"}, "notes_on_the_results": {"notes": ["They are fitted to E = −Σ J e·e over pairs of unit vectors, so a positive J favours parallel spins. There are 4 couplings, out to 9.3 Å, which take in those of longer bonds. Of the couplings, 1 is too small to tell from none, and taken as none. The fit misses the energies by 0.01 meV per spin, where those energies span 5.2 meV per spin.", "All of one atom's couplings add up to: Cr +4.79 meV. In such a sum each counts as positive where it favours this order. In the model, parallel spins lie 5.2 meV per spin above this order, with the structure held.", "In the model this order is stable against every small turn, so no spiral, canting or other order lies lower."]}, "run_times": {"this_property": ["r²SCAN+U single point, 4 runs (spin-polarised): from 24 s (22 atoms, 32 k-points) to 53 s (44 atoms, 16 k-points) on 4 vCPUs (AMD EPYC), summing to 2.5 min.", "r²SCAN+U single point, 7 runs (44 atoms, 16 k-points, spin-polarised): 17 to 43 s each on 16 vCPUs, summing to 3.2 min.", "UppASD, classical Heisenberg Monte Carlo temperature scan with the model's ground state and spin waves (2 spins and 14 couplings per cell, supercells of some thousands of spins): 12 s on 16 vCPUs (Intel Xeon).", "Together these used 65 vCPU-minutes."]}}